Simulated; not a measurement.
{"formula": "Li2PbPuCl8", "space_group": "P-1", "property": "effective masses", "method": {"name": "r²SCAN+rVV10 without spin–orbit coupling or phonons, as the bare bands' conductivity masses, averaged over each edge's carriers at 300 K", "program": "The DFT code and BoltzTraP2 26.3.1", "known_error": "We have no test on magnets or on bands as narrow as its electrons', whose masses depend strongly on the functional, and whose real carriers often hop as small polarons."}, "notes": ["A carrier's mass is the harmonic mean over directions.", "The distance to the next band is the least at one k-point, among the states within 0.1 eV of the edge.", "A density-of-states mass is that of one band with both spins which would hold as many carriers.", "The moments are held in their order, which a real crystal may have lost at 300 K. Another order, even of nearly the same energy, can halve or double a heavy mass.", "Values are capped at 50 mₑ. A heavier mass is only rough, and the interpolation's noise can make it far too light.", "In reality an actinide's 5f bands are much changed by spin–orbit coupling and by correlation, which are left out, so the figures for any edge that is made of them are only a rough guide.", "Coordinates of k are in the reciprocal axes of the conventional cell.", "The remaining notes are on the crystal's structure and ground state.", "A partly filled 5f shell has several states in r²SCAN, and a calculation can end in one that is up to 0.1 eV per atom above the lowest, with another gap and another ranking of the magnetic orders.", "r²SCAN puts the filled 5f levels of plutonium too high and the empty ones too low, so the real gap may be much wider than r²SCAN's, as it was by 1.5 to 2 eV in our tests of three dioxides.", "r²SCAN+rVV10 can choose the wrong magnetic order, or give one to a crystal that really has none."], "caution": "Some of these results are doubtful; see the notes after them.", "structure": {"cell": {"a": 6.249, "b": 6.489, "c": 8.521, "alpha": 71.68, "beta": 89.56, "gamma": 79.32}, "sites": [["Li", "2i", 0.4585, 0.3549, 0.1743], ["Pb", "1a", 0, 0, 0], ["Pu", "1b", 0, 0, 0.5], ["Cl", "2i", 0.1241, 0.2284, 0.6709], ["Cl", "2i", 0.0949, 0.2639, 0.2083], ["Cl", "2i", 0.3801, 0.751, 0.5549], ["Cl", "2i", 0.423, 0.7357, 0.0602]], "relaxed_in": "r²SCAN+rVV10", "starting_structure": "a calculated one from the Alexandria database"}, "values": {"electron_mass_mₑ": "over 50", "electron_masses_by_direction_mₑ": {"at 7° from the normal to the ab plane": "over 50", "at 17° from b": "over 50", "at 5° from a": "over 50"}, "electron_density_of_states_mass_mₑ": 18, "effective_density_of_conduction_states_at_300_K_per_cm3": 1.9e+21, "conduction_bottom_at": "zone-boundary point k = (0, 0.5, 0)", "distance_to_the_next_conduction_band_of_its_spin_eV": 0.34, "distance_to_the_conduction_bottom_of_the_other_spin_eV": 1.04, "hole_mass_mₑ": 1.7, "hole_masses_by_direction_mₑ": {"at 3° from c": 0.69, "at 22° from a": 4.5, "at 21° from the normal to the ac plane": 10}, "hole_density_of_states_mass_mₑ": 2.0, "effective_density_of_valence_states_at_300_K_per_cm3": 7.1e+19, "valence_top_at": "zone-boundary point k = (0, 0, 0.5)", "distance_to_the_next_valence_band_of_its_spin_eV": 0.31, "distance_to_the_valence_top_of_the_other_spin_eV": 0.23}, "ground_state": {"method": "r²SCAN+rVV10", "program": "dft", "energy_above_hull_meV_per_atom": 58, "magnetic_order": "ferromagnetic", "kind_of_order_is_decided_in_this_method": false}, "notes_on_the_results": {"notes": ["Electrons, whose edge lies at the zone-boundary point k = (0, 0.5, 0): 120 mₑ at 7° from the normal to the ab plane, 560 at 17° from b and 1100 at 5° from a, with a harmonic mean of 280. Their density-of-states mass, that of one band with both spins which would hold as many carriers as all their valleys do, is 18.0 mₑ. At the edge's own wavevector, the next band of its spin lies 0.34 eV higher. Among the states within 0.1 eV of the edge, that vertical distance is no smaller. The other spin's edge lies about 1.04 eV higher.", "HSE06 puts the conduction bottom near k = (−0.14, 0.13, 0.51), so the electrons' masses may differ from these.", "HSE06 puts the valence top near k = (−0.14, 0.13, 0.51), so the holes' masses may differ from these.", "The gap of these bands, 0.83 eV, is well under HSE06's, 1.92, so their edges may be other states than the real ones, or have other shapes.", "The remaining notes are on the crystal's structure and ground state.", "The ground state's moments on plutonium are the spins alone, without the orbital moments that spin–orbit coupling brings. The real moments on plutonium, and their order, may be quite different, or they may vanish.", "The magnetic order is undecided, since the lowest states are too close to rank with confidence.", "The gap depends on the order: in r²SCAN+rVV10 and on the same k-points, another state, with opposed spins and no net moment, has a gap that is 0.10 eV wider."]}, "run_times": {"this_property": ["r²SCAN+rVV10 single point with band energies, 6 runs (12 atoms, 120 k-points, spin-polarised): from 75 s (bands at 99 k-points) to 2.2 min (bands at 1 k-point) on 16 vCPUs, summing to 9.8 min.", "BoltzTraP2, band interpolation and Boltzmann transport (12 atoms, 6 bands, 628 irreducible k-points): 9 s on 4 vCPUs (AMD EPYC).", "Together these used 2.6 vCPU-hours."]}}